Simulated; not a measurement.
{"formula": "Li2PbTiO4", "space_group": "Pmn2_1", "property": "spin–orbit splittings at the band edges", "method": {"name": "r²SCAN with spin–orbit coupling", "program": "dft", "known_error": "In our tests on 11 semiconductors with no atom heavier than tellurium, r²SCAN's split-off energies were typically 5% under the measured ones (in Carrier and Wei, arXiv:cond-mat/0403409), while its gaps are usually too narrow, and its spin splittings have had only one test against measurement (Sakano et al., arXiv:1205.3005)."}, "notes": ["The bands, and so the gap, were made self-consistent with spin–orbit coupling, with no atom moved.", "Coordinates of k are in the reciprocal axes of the conventional cell.", "The remaining notes are on the crystal's structure and ground state.", "In a wide-gap oxide of Ti, V, Nb, Ta, Mo or W, the gap in r²SCAN is typically 0 to 15% below the measured edge of absorption, by our tests.", "With spin–orbit coupling a gap in r²SCAN is usually too narrow, so it needn't be nearer the real one than the gap without."], "structure": {"cell": {"a": 7.569, "b": 5.123, "c": 5.365}, "sites": [["Li", "4b", 0.2452, 0.1805, 0], ["Pb", "2a", 0, 0.2538, 0.4603], ["Ti", "2a", 0, 0.7112, 0.0085], ["O", "2a", 0, 0.3523, 0.033], ["O", "2a", 0, 0.8089, 0.3369], ["O", "4b", 0.1956, 0.8335, 0.8527]], "relaxed_in": "r²SCAN", "starting_structure": "a calculated one from the Alexandria database"}, "values": {"r²SCAN_gap_without_the_coupling_eV": 3.8, "r²SCAN_gap_with_the_coupling_eV": 3.47, "valence_top_at": "zone-boundary point k = (0.5, 0.5, 0.5)", "conduction_bottom_at": "near k = (0.5, 0.47, 0.24)", "valence_spin_splitting_meV": 0, "valence_spin_splitting_coefficient_α_eV_Å": 0.05, "conduction_spin_splitting_meV": 24}, "ground_state": {"method": "r²SCAN", "program": "dft", "energy_above_hull_meV_per_atom": 79, "magnetic_order": "none"}, "notes_on_the_results": {"notes": ["Without the coupling, neither edge is a threefold level that lies clear of the other bands, so no split-off energy is given.", "Spins at the valence edge: the band's two branches lie within 1 meV of each other. Near the zone-boundary point k = (0.5, 0.5, 0.5) they part by 2αk, with a linear coefficient α of 0.05 eV Å along [0 0 1] and next to nothing across it. The two branches carry next to no spin.", "Spins at the conduction edge: the band's two branches lie 24 meV apart, with their spins along [1 0 0]. The edge is a valley away from the k-points at which time reversal makes them meet, so it has no linear coefficient. Of such points the band comes nearest to the edge at the zone-boundary point k = (0.5, 0.5, 0), 62 meV higher, near which its branches part by 2αk, with α of 0.46 eV Å along [0 0 1], 0.30 along [1 0 0], and next to nothing at right angles to both."]}, "run_times": {"this_property": ["r²SCAN+SOC single point with band energies (16 atoms, 54 k-points, with a search for the band edges over many further k-points): 57 s on 16 vCPUs (Intel Xeon)."]}}